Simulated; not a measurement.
{"series": "Ions by the loss of X from Ti(OH)X2, in the gas", "what_changes": "the ligand X", "about": "These values are gathered from the members' own records, and the series may have further members that aren't given here. A pair of members is compared in the methods that have both. The methods disagree on it if two put it in opposite orders, each by more than any stated margin, and it's otherwise too close to tell if one is within that margin. Signs are counted likewise. A percentage is null where the mean size is within the margin. Agreement between methods doesn't show that they're right.", "quantities": [{"quantity": "the threshold at 0 K of dissociative attachment, with the electron on what is lost, in eV", "methods_and_checks": ["A threshold is the least energy that an electron has to bring for the parts at rest, with no barrier or resonance calculated, and a negative one means that the step gives out energy. Single points in PySCF, in a triple-zeta basis with diffuse functions (quadruple zeta for CCSD(T)), on ωB97X-D3(BJ) structures, with a shared spin–orbit shift and, unless the value is vertical, zero-point energy. A member may never have been made. Each ion has the lowest form that any start reached. Other isomers weren't searched for, and may lie lower. Thresholds of attachment aren't checked against measurements."], "members": [{"member": "e⁻ + TiF2(OH) → TiF(OH) + F⁻ (X = F)", "ωB97M-V": 2.99, "PBE0-D3(BJ)": 3.01, "r²SCAN-D4": 3.18, "B2GP-PLYP-D3(BJ)": 2.97, "CCSD(T)": 3.14}, {"member": "e⁻ + TiCl2(OH) → TiCl(OH) + Cl⁻ (X = Cl)", "ωB97M-V": 1.06, "PBE0-D3(BJ)": 1.15, "r²SCAN-D4": 1.28, "B2GP-PLYP-D3(BJ)": 1.16, "CCSD(T)": 1.25}, {"member": "e⁻ + Ti(NMe2)2(OH) → Ti(NMe2)(OH) + NMe2⁻ (X = NMe2, dimethylamido)", "ωB97M-V": 3.05, "PBE0-D3(BJ)": 3.04, "r²SCAN-D4": 3.05, "B2GP-PLYP-D3(BJ)": 3.16}], "agreement": {"margin": 0.05, "all methods": {"on_each_member's_sign": {"agree": 3, "disagree": 0}, "on_each_pair's_order": {"agree": 2, "disagree": 1}}, "PBE0-D3(BJ) against ωB97M-V": {"on_each_member's_sign": {"agree": 3, "disagree": 0}, "on_each_pair's_order": {"agree": 2, "disagree": 0, "too_close_to_tell": 1}, "mean_difference": 0.0333, "mean_absolute_difference_as_percent_of_the_mean_size": 1.7, "mean_absolute_difference_in_changes_between_members_as_percent_of_their_mean_size": 5.0}, "r²SCAN-D4 against ωB97M-V": {"on_each_member's_sign": {"agree": 3, "disagree": 0}, "on_each_pair's_order": {"agree": 2, "disagree": 1}, "mean_difference": 0.137, "mean_absolute_difference_as_percent_of_the_mean_size": 5.8, "mean_absolute_difference_in_changes_between_members_as_percent_of_their_mean_size": 11.1}, "B2GP-PLYP-D3(BJ) against ωB97M-V": {"on_each_member's_sign": {"agree": 3, "disagree": 0}, "on_each_pair's_order": {"agree": 3, "disagree": 0}, "mean_difference": 0.0633, "mean_absolute_difference_as_percent_of_the_mean_size": 3.2, "mean_absolute_difference_in_changes_between_members_as_percent_of_their_mean_size": 6.5}, "CCSD(T) against ωB97M-V": {"on_each_member's_sign": {"agree": 2, "disagree": 0}, "on_each_pair's_order": {"agree": 1, "disagree": 0}, "mean_difference": 0.17, "mean_absolute_difference_as_percent_of_the_mean_size": 8.4, "mean_absolute_difference_in_changes_between_members_as_percent_of_their_mean_size": 2.1}}}, {"quantity": "the threshold at 0 K of dissociative ionisation, in eV", "methods_and_checks": ["A threshold is the least energy that an electron has to bring for the parts at rest, with no barrier or resonance calculated, and a negative one means that the step gives out energy. Single points in PySCF, in a triple-zeta basis with diffuse functions (quadruple zeta for CCSD(T)), on ωB97X-D3(BJ) structures, with a shared spin–orbit shift and, unless the value is vertical, zero-point energy. A member may never have been made. Each ion has the lowest form that any start reached. Other isomers weren't searched for, and may lie lower. The check that follows covers only the members that are marked as within it. On 16 measured thresholds of dissociative ionisation (of halomethanes, three hydrides and three carbonyls), ωB97M-V is off by a mean of 0.25 eV (2.1%), which passes the limit of 3% that was set beforehand, as do its trends."], "members": [{"member": "e⁻ + TiF2(OH) → TiF(OH)⁺ + F + 2 e⁻ (X = F)", "ωB97M-V": 13.58, "PBE0-D3(BJ)": 13.53, "r²SCAN-D4": 13.76, "B2GP-PLYP-D3(BJ)": 13.63, "CCSD(T)": 13.8}, {"member": "e⁻ + TiCl2(OH) → TiCl(OH)⁺ + Cl + 2 e⁻ (X = Cl)", "ωB97M-V": 12.06, "PBE0-D3(BJ)": 12.07, "r²SCAN-D4": 12.2, "B2GP-PLYP-D3(BJ)": 12.11, "CCSD(T)": 12.24}, {"member": "e⁻ + Ti(NMe2)2(OH) → Ti(NMe2)(OH)⁺ + NMe2 + 2 e⁻ (X = NMe2, dimethylamido)", "ωB97M-V": 9.63, "PBE0-D3(BJ)": 9.58, "r²SCAN-D4": 9.6, "B2GP-PLYP-D3(BJ)": 9.71}], "agreement": {"margin": 0.05, "all methods": {"on_each_member's_sign": {"agree": 3, "disagree": 0}, "on_each_pair's_order": {"agree": 3, "disagree": 0}}, "PBE0-D3(BJ) against ωB97M-V": {"on_each_member's_sign": {"agree": 3, "disagree": 0}, "on_each_pair's_order": {"agree": 3, "disagree": 0}, "mean_difference": -0.03, "mean_absolute_difference_as_percent_of_the_mean_size": 0.3, "mean_absolute_difference_in_changes_between_members_as_percent_of_their_mean_size": 1.5}, "r²SCAN-D4 against ωB97M-V": {"on_each_member's_sign": {"agree": 3, "disagree": 0}, "on_each_pair's_order": {"agree": 3, "disagree": 0}, "mean_difference": 0.0967, "mean_absolute_difference_as_percent_of_the_mean_size": 1.0, "mean_absolute_difference_in_changes_between_members_as_percent_of_their_mean_size": 5.3}, "B2GP-PLYP-D3(BJ) against ωB97M-V": {"on_each_member's_sign": {"agree": 3, "disagree": 0}, "on_each_pair's_order": {"agree": 3, "disagree": 0}, "mean_difference": 0.06, "mean_absolute_difference_as_percent_of_the_mean_size": 0.5, "mean_absolute_difference_in_changes_between_members_as_percent_of_their_mean_size": 0.8}, "CCSD(T) against ωB97M-V": {"on_each_member's_sign": {"agree": 2, "disagree": 0}, "on_each_pair's_order": {"agree": 1, "disagree": 0}, "mean_difference": 0.2, "mean_absolute_difference_as_percent_of_the_mean_size": 1.6, "mean_absolute_difference_in_changes_between_members_as_percent_of_their_mean_size": 2.6}}}, {"quantity": "the threshold at 0 K of dissociative attachment, with the electron on what remains, in eV", "methods_and_checks": ["A threshold is the least energy that an electron has to bring for the parts at rest, with no barrier or resonance calculated, and a negative one means that the step gives out energy. Single points in PySCF, in a triple-zeta basis with diffuse functions (quadruple zeta for CCSD(T)), on ωB97X-D3(BJ) structures, with a shared spin–orbit shift and, unless the value is vertical, zero-point energy. A member may never have been made. Each ion has the lowest form that any start reached. Other isomers weren't searched for, and may lie lower. Thresholds of attachment aren't checked against measurements."], "members": [{"member": "e⁻ + TiF2(OH) → TiF(OH)⁻ + F (X = F)", "note": "In the reference determinant of B2GP-PLYP-D3(BJ), TiF(OH)⁻ is a mixture of spins (⟨S²⟩ is 1.01, against 0.75 for a pure doublet), which makes B2GP-PLYP-D3(BJ) less sure.", "ωB97M-V": 5.56, "PBE0-D3(BJ)": 5.67, "r²SCAN-D4": 5.94, "B2GP-PLYP-D3(BJ)": 5.69, "CCSD(T)": 5.69}, {"member": "e⁻ + TiCl2(OH) → TiCl(OH)⁻ + Cl (X = Cl)", "note": "In the reference determinant of B2GP-PLYP-D3(BJ), TiCl(OH)⁻ is a mixture of spins (⟨S²⟩ is 1.08, against 0.75 for a pure doublet), which makes B2GP-PLYP-D3(BJ) less sure.", "ωB97M-V": 3.73, "PBE0-D3(BJ)": 3.99, "r²SCAN-D4": 4.16, "B2GP-PLYP-D3(BJ)": 3.96, "CCSD(T)": 3.87}, {"member": "e⁻ + Ti(NMe2)2(OH) → Ti(NMe2)(OH)⁻ + NMe2 (X = NMe2, dimethylamido)", "note": "In the reference determinant of B2GP-PLYP-D3(BJ), Ti(NMe2)(OH)⁻ is a mixture of spins (⟨S²⟩ is 1.30, against 0.75 for a pure doublet), which makes B2GP-PLYP-D3(BJ) less sure.", "ωB97M-V": 3.08, "PBE0-D3(BJ)": 3.16, "r²SCAN-D4": 3.22, "B2GP-PLYP-D3(BJ)": 3.38}], "agreement": {"margin": 0.05, "all methods": {"on_each_member's_sign": {"agree": 3, "disagree": 0}, "on_each_pair's_order": {"agree": 3, "disagree": 0}}, "PBE0-D3(BJ) against ωB97M-V": {"on_each_member's_sign": {"agree": 3, "disagree": 0}, "on_each_pair's_order": {"agree": 3, "disagree": 0}, "mean_difference": 0.15, "mean_absolute_difference_as_percent_of_the_mean_size": 3.6, "mean_absolute_difference_in_changes_between_members_as_percent_of_their_mean_size": 7.3}, "r²SCAN-D4 against ωB97M-V": {"on_each_member's_sign": {"agree": 3, "disagree": 0}, "on_each_pair's_order": {"agree": 3, "disagree": 0}, "mean_difference": 0.317, "mean_absolute_difference_as_percent_of_the_mean_size": 7.7, "mean_absolute_difference_in_changes_between_members_as_percent_of_their_mean_size": 11.7}, "B2GP-PLYP-D3(BJ) against ωB97M-V": {"on_each_member's_sign": {"agree": 3, "disagree": 0}, "on_each_pair's_order": {"agree": 3, "disagree": 0}, "mean_difference": 0.22, "mean_absolute_difference_as_percent_of_the_mean_size": 5.3, "mean_absolute_difference_in_changes_between_members_as_percent_of_their_mean_size": 6.9}, "CCSD(T) against ωB97M-V": {"on_each_member's_sign": {"agree": 2, "disagree": 0}, "on_each_pair's_order": {"agree": 1, "disagree": 0}, "mean_difference": 0.135, "mean_absolute_difference_as_percent_of_the_mean_size": 2.9, "mean_absolute_difference_in_changes_between_members_as_percent_of_their_mean_size": 0.5}}}]}